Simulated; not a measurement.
{"material": "monolayer WSi₂N₄ on Pt(111)", "family": "contacts to monolayer semiconductors", "design": {"channel": "WSi2N4", "contact": "Pt", "face": null}, "system": "monolayer WSi₂N₄ on Pt(111)", "channel": "WSi₂N₄", "contact": "Pt", "contact_structure": "fcc", "contact_face": "(111)", "method": "One unstrained sheet on a slab of the contact, relaxed in r²SCAN+rVV10 by our DFT code, with 0.1 eV of Gaussian smearing, from a structure that the learned potential PET-MAD had chosen and relaxed. The free sheet's HSE06 band edges, with spin–orbit shifts from r²SCAN in VASP, are placed by the electrostatic potential at the sheet's innermost atoms. The values are the cells' weighted mean.", "check_against_measurements": {"summary": "Against published spectra of 18 monolayers on clean conductors (such as those of Bruix et al.), hole barriers were 0.20 eV off (root mean square, and 0.64 at worst), and the change from one channel to another 0.13 eV off, while three monolayer transistors' electron barriers (Xing et al. and Liu et al.) were 0.16 to 0.63 eV under the calculated ones. The change from one contact to another is much less sure: in those spectra it was 0.23 eV off, no better than predicting no change (0.20), and in devices, mostly of thicker flakes that were calculated as one sheet, it was 0.34 eV off against 0.42, a gain that rests on one laboratory's series, with only 5 of 14 large calculated changes measured at half their size or more. One more measured contact gave no result, as its relaxation didn't settle. A later comparison, with one spectrum each of MoSSe, WSSe, PtTe₂, phosphorene, arsenene and PbI₂ (such as that of Sakano et al.), was worse: their hole barriers were 0.38 eV off (0.73 for phosphorene), and a change of channel 0.41 eV, against 0.73 for predicting none. Beyond those, only the dichalcogenides of Mo and W, PtSe₂, InSe and GaSe were compared. The other properties, the metallic compounds and most of the other contacts weren't.", "properties": {"electron barrier": {"bar": "missed, with an error of 0.23 eV in a change of contact in spectra, against 0.20 for predicting no change, though it met the bar in devices and, over all the spectra, for a change of channel", "least_change_taken_as_resolved": "0.45 eV"}, "hole barrier": {"bar": "missed, with an error of 0.23 eV in a change of contact in spectra, against 0.20 for predicting no change, though it met the bar in devices and, over all the spectra, for a change of channel", "least_change_taken_as_resolved": "0.45 eV"}}, "failed": {"a barrier's change between two contacts, against spectra": "an error in a change of 0.23 eV, against a bar of 0.40 and 0.20 for predicting no change, though it beat that against devices"}}, "limits": "This is an ideal, clean and static contact to an undoped sheet, unlike a metal that is evaporated straight onto one. The free sheet's edges are moved rigidly, which leaves out the contact's screening of the gap and the mixing of their states. Barriers read from transistors can be far lower. Only pure Fe, Co and Ni have spin, and no charge density wave is looked for, though a contact's free top layer can relax into one. The sheet can shift one thin slab's work function by up to about 0.3 eV.", "definitions": "The electron barrier is the sheet's conduction edge less the Fermi level, and the hole barrier the Fermi level less its valence edge. The spacing is between the two facing planes of atoms. The work of separation parts the two without letting either relax.", "free_sheet": {"structure": "MoSi₂N₄ type (α₁)", "lattice_A": [2.892, 2.892], "ionisation_energy_eV": 5.548, "electron_affinity_eV": 2.854}, "values": {"electron_barrier_eV": 2.014, "hole_barrier_eV": 0.681, "work_function_of_slab_underside_eV": 5.816, "vacuum_level_change_on_adding_sheet_eV": -0.951, "rigid_work_of_separation_J_per_m2": 0.554, "spacing_between_outer_planes_A": 3.112}, "cells": [{"contact_thickness": "4 planes", "contact_strains": [0.0011, 0.0011], "area_A2": 86.91, "weight": 0.5, "values": {"electron_barrier_eV": 2.018, "hole_barrier_eV": 0.677, "work_function_of_slab_underside_eV": 5.825, "vacuum_level_change_on_adding_sheet_eV": -0.956, "rigid_work_of_separation_J_per_m2": 0.551, "spacing_between_outer_planes_A": 3.111}, "largest_force_eV_per_A": 0.015, "structure_from_learned_potential": {"cell_A": [[0.0, 10.018, 0.0], [-8.676, -5.009, 0.0], [0.0, 0.0, 30.896]], "symbols": ["W", "N", "Si", "N", "N", "Si", "N", "W", "N", "Si", "N", "N", "Si", "N", "W", "N", "Si", "N", "N", "Si", "N", "W", "N", "Si", "N", "N", "Si", "N", "W", "N", "Si", "N", "N", "Si", "N", "W", "N", "Si", "N", "N", "Si", "N", "W", "N", "Si", "N", "N", "Si", "N", "W", "N", "Si", "N", "N", "Si", "N", "W", "N", "Si", "N", "N", "Si", "N", "W", "N", "Si", "N", "N", "Si", "N", "W", "N", "Si", "N", "N", "Si", "N", "W", "N", "Si", "N", "N", "Si", "N", "Pt", "Pt", "Pt", "Pt", "Pt", "Pt", "Pt", "Pt", "Pt", "Pt", "Pt", "Pt", "Pt", "Pt", "Pt", "Pt", "Pt", "Pt", "Pt", "Pt", "Pt", "Pt", "Pt", "Pt", "Pt", "Pt", "Pt", "Pt", "Pt", "Pt", "Pt", "Pt", "Pt", "Pt", "Pt", "Pt", "Pt", "Pt", "Pt", "Pt", "Pt", "Pt", "Pt", "Pt", "Pt", "Pt", "Pt", "Pt", "Pt", "Pt", "Pt", "Pt"], "positions_A": [[-15.347, -1.741, 20.393], [-15.348, -0.071, 21.661], [-15.348, -0.074, 23.388], [-13.902, -0.908, 23.896], [-15.347, -0.07, 19.123], [-15.348, -0.073, 17.388], [-13.904, -0.91, 16.907], [-12.455, -1.741, 20.392], [-12.457, -0.072, 21.662], [-12.456, -0.074, 23.388], [-11.01, -0.908, 23.896], [-12.457, -0.072, 19.123], [-12.456, -0.075, 17.388], [-11.009, -0.908, 16.915], [-13.902, 0.763, 20.39], [-13.902, 2.432, 21.661], [-13.902, 2.43, 23.387], [-12.456, 1.596, 23.896], [-13.902, 2.431, 19.121], [-13.9, 2.431, 17.387], [-12.455, 1.594, 16.904], [-15.347, 3.267, 20.391], [-15.348, 4.936, 21.662], [-15.348, 4.935, 23.388], [-13.902, 4.1, 23.896], [-15.346, 4.936, 19.126], [-15.345, 4.936, 17.392], [-13.898, 4.101, 16.907], [-11.01, 0.762, 20.392], [-11.011, 2.432, 21.662], [-11.01, 2.43, 23.388], [-9.564, 1.596, 23.896], [-11.012, 2.431, 19.125], [-11.008, 2.43, 17.391], [-9.562, 1.595, 16.918], [-12.456, 3.267, 20.391], [-12.457, 4.936, 21.662], [-12.456, 4.935, 23.388], [-11.01, 4.101, 23.896], [-12.457, 4.936, 19.126], [-12.453, 4.935, 17.392], [-11.007, 4.1, 16.914], [-13.901, 5.772, 20.392], [-13.902, 7.442, 21.663], [-13.902, 7.439, 23.388], [-12.456, 6.605, 23.896], [-13.901, 7.443, 19.127], [-13.901, 7.439, 17.393], [-12.454, 6.604, 16.916], [-8.117, 0.762, 20.394], [-8.119, 2.433, 21.663], [-8.118, 2.43, 23.388], [-6.672, 1.596, 23.896], [-8.118, 2.432, 19.13], [-8.117, 2.431, 17.399], [-6.671, 1.597, 16.92], [-9.565, 3.267, 20.393], [-9.564, 4.937, 21.662], [-9.564, 4.935, 23.388], [-8.118, 4.101, 23.896], [-9.565, 4.937, 19.126], [-9.563, 4.936, 17.392], [-8.119, 4.1, 16.916], [-11.01, 5.771, 20.393], [-11.01, 7.441, 21.663], [-11.01, 7.439, 23.388], [-9.564, 6.605, 23.896], [-11.009, 7.441, 19.127], [-11.009, 7.44, 17.394], [-9.564, 6.608, 16.912], [-8.118, 5.772, 20.391], [-8.118, 7.441, 21.662], [-8.118, 7.439, 23.388], [-6.672, 6.605, 23.896], [-8.116, 7.441, 19.123], [-8.118, 7.443, 17.388], [-6.672, 6.607, 16.901], [-9.563, 8.275, 20.393], [-9.564, 9.945, 21.663], [-9.564, 9.944, 23.388], [-8.118, 9.109, 23.896], [-9.563, 9.944, 19.128], [-9.562, 9.945, 17.395], [-8.116, 9.113, 16.912], [0.001, -0.001, 13.858], [-0.658, 2.699, 13.86], [-2.664, 0.771, 13.858], [-4.664, -1.148, 13.865], [-6.667, -3.081, 13.872], [-1.32, 5.394, 13.854], [-3.324, 3.466, 13.861], [-5.333, 1.551, 13.859], [-7.333, -0.377, 13.86], [-1.99, 8.09, 13.854], [-3.987, 6.164, 13.869], [-5.998, 4.242, 13.862], [-7.999, 2.316, 13.852], [-7.563, 3.853, 11.557], [-8.231, -3.468, 11.557], [-1.557, -0.385, 11.557], [-3.559, 7.706, 11.557], [-5.561, 5.779, 11.557], [-0.222, 4.238, 11.557], [-2.224, 2.312, 11.557], [-4.227, 0.385, 11.557], [-6.229, -1.541, 11.557], [-0.89, 6.935, 11.557], [-2.892, 5.009, 11.557], [-4.894, 3.082, 11.557], [-6.896, 1.156, 11.557], [-6.451, 2.697, 9.302], [-7.118, 5.394, 9.302], [-0.445, 8.476, 9.302], [-2.447, 6.55, 9.302], [-4.449, 4.624, 9.302], [-7.786, -1.926, 9.302], [-1.112, 1.156, 9.302], [-3.114, -0.771, 9.302], [-5.116, -2.697, 9.302], [-8.453, 0.771, 9.302], [-1.78, 3.853, 9.302], [-3.782, 1.926, 9.302], [-5.784, 0.0, 9.302], [-5.339, 1.541, 7.0], [-6.006, 4.238, 7.0], [-8.008, 2.312, 7.0], [-1.335, 5.394, 7.0], [-3.337, 3.468, 7.0], [-6.674, -3.082, 7.0], [0.0, 0.0, 7.0], [-2.002, 8.091, 7.0], [-4.004, 6.165, 7.0], [-7.341, -0.385, 7.0], [-0.667, 2.697, 7.0], [-2.669, 0.771, 7.0], [-4.672, -1.156, 7.0]]}, "structure_after_dft": {"cell_A": [[0.0, 10.018, 0.0], [-8.676, -5.009, 0.0], [0.0, 0.0, 30.896]], "symbols": ["W", "N", "Si", "N", "N", "Si", "N", "W", "N", "Si", "N", "N", "Si", "N", "W", "N", "Si", "N", "N", "Si", "N", "W", "N", "Si", "N", "N", "Si", "N", "W", "N", "Si", "N", "N", "Si", "N", "W", "N", "Si", "N", "N", "Si", "N", "W", "N", "Si", "N", "N", "Si", "N", "W", "N", "Si", "N", "N", "Si", "N", "W", "N", "Si", "N", "N", "Si", "N", "W", "N", "Si", "N", "N", "Si", "N", "W", "N", "Si", "N", "N", "Si", "N", "W", "N", "Si", "N", "N", "Si", "N", "Pt", "Pt", "Pt", "Pt", "Pt", "Pt", "Pt", "Pt", "Pt", "Pt", "Pt", "Pt", "Pt", "Pt", "Pt", "Pt", "Pt", "Pt", "Pt", "Pt", "Pt", "Pt", "Pt", "Pt", "Pt", "Pt", "Pt", "Pt", "Pt", "Pt", "Pt", "Pt", "Pt", "Pt", "Pt", "Pt", "Pt", "Pt", "Pt", "Pt", "Pt", "Pt", "Pt", "Pt", "Pt", "Pt", "Pt", "Pt", "Pt", "Pt", "Pt", "Pt"], "positions_A": [[-15.355, -1.75, 20.391], [-15.355, -0.08, 21.642], [-15.355, -0.08, 23.377], [-13.909, -0.915, 23.87], [-15.355, -0.079, 19.14], [-15.356, -0.08, 17.404], [-13.912, -0.916, 16.922], [-12.463, -1.75, 20.393], [-12.463, -0.08, 21.642], [-12.463, -0.08, 23.377], [-11.017, -0.915, 23.87], [-12.464, -0.081, 19.141], [-12.464, -0.083, 17.406], [-11.019, -0.917, 16.928], [-13.909, 0.754, 20.391], [-13.909, 2.424, 21.642], [-13.909, 2.424, 23.377], [-12.463, 1.589, 23.87], [-13.909, 2.423, 19.139], [-13.908, 2.424, 17.404], [-12.464, 1.586, 16.917], [-15.354, 3.259, 20.391], [-15.355, 4.928, 21.642], [-15.355, 4.928, 23.377], [-13.909, 4.093, 23.87], [-15.353, 4.927, 19.141], [-15.353, 4.929, 17.405], [-13.905, 4.093, 16.919], [-11.017, 0.754, 20.391], [-11.017, 2.424, 21.642], [-11.017, 2.424, 23.377], [-9.571, 1.589, 23.87], [-11.019, 2.422, 19.14], [-11.016, 2.422, 17.404], [-9.571, 1.587, 16.928], [-12.463, 3.258, 20.392], [-12.463, 4.928, 21.643], [-12.463, 4.928, 23.377], [-11.017, 4.093, 23.87], [-12.463, 4.927, 19.143], [-12.461, 4.928, 17.408], [-11.016, 4.092, 16.926], [-13.909, 5.763, 20.392], [-13.91, 7.433, 21.643], [-13.909, 7.433, 23.377], [-12.463, 6.598, 23.871], [-13.908, 7.434, 19.143], [-13.909, 7.432, 17.407], [-12.462, 6.597, 16.93], [-8.125, 0.754, 20.391], [-8.125, 2.424, 21.642], [-8.125, 2.424, 23.376], [-6.679, 1.589, 23.87], [-8.125, 2.424, 19.141], [-8.125, 2.424, 17.404], [-6.678, 1.59, 16.928], [-9.572, 3.258, 20.391], [-9.571, 4.928, 21.643], [-9.571, 4.928, 23.377], [-8.125, 4.093, 23.87], [-9.572, 4.929, 19.143], [-9.572, 4.93, 17.407], [-8.127, 4.096, 16.926], [-11.017, 5.763, 20.393], [-11.017, 7.433, 21.644], [-11.017, 7.433, 23.378], [-9.571, 6.598, 23.871], [-11.017, 7.432, 19.145], [-11.017, 7.432, 17.41], [-9.571, 6.6, 16.928], [-8.125, 5.763, 20.392], [-8.124, 7.433, 21.642], [-8.125, 7.433, 23.377], [-6.679, 6.598, 23.87], [-8.124, 7.433, 19.141], [-8.126, 7.435, 17.406], [-6.68, 6.6, 16.915], [-9.571, 8.267, 20.392], [-9.571, 9.938, 21.642], [-9.571, 9.937, 23.377], [-8.125, 9.102, 23.87], [-9.571, 9.936, 19.142], [-9.571, 9.936, 17.406], [-8.123, 9.104, 16.924], [0.002, -0.005, 13.812], [-0.666, 2.694, 13.81], [-2.669, 0.772, 13.806], [-4.674, -1.151, 13.82], [-6.673, -3.086, 13.825], [-1.33, 5.396, 13.81], [-3.33, 3.469, 13.808], [-5.339, 1.544, 13.809], [-7.344, -0.385, 13.815], [-2.0, 8.094, 13.812], [-3.997, 6.169, 13.823], [-6.0, 4.236, 13.817], [-8.006, 2.311, 13.809], [-7.563, 3.853, 11.529], [-8.231, -3.468, 11.529], [-1.557, -0.385, 11.529], [-3.559, 7.706, 11.529], [-5.561, 5.779, 11.529], [-0.222, 4.238, 11.529], [-2.224, 2.312, 11.529], [-4.227, 0.385, 11.529], [-6.229, -1.541, 11.529], [-0.89, 6.935, 11.529], [-2.892, 5.009, 11.529], [-4.894, 3.082, 11.529], [-6.896, 1.156, 11.529], [-6.451, 2.697, 9.289], [-7.118, 5.394, 9.289], [-0.445, 8.476, 9.289], [-2.447, 6.55, 9.289], [-4.449, 4.624, 9.289], [-7.786, -1.926, 9.289], [-1.112, 1.156, 9.289], [-3.114, -0.771, 9.289], [-5.116, -2.697, 9.289], [-8.453, 0.771, 9.289], [-1.78, 3.853, 9.289], [-3.782, 1.926, 9.289], [-5.784, 0.0, 9.289], [-5.339, 1.541, 7.011], [-6.006, 4.238, 7.011], [-8.008, 2.312, 7.011], [-1.335, 5.394, 7.011], [-3.337, 3.468, 7.011], [-6.674, -3.082, 7.011], [0.0, 0.0, 7.011], [-2.002, 8.091, 7.011], [-4.004, 6.165, 7.011], [-7.341, -0.385, 7.011], [-0.667, 2.697, 7.011], [-2.669, 0.771, 7.011], [-4.672, -1.156, 7.011]]}}, {"contact_thickness": "5 planes", "contact_strains": [0.0011, 0.0011], "area_A2": 86.91, "weight": 0.5, "values": {"electron_barrier_eV": 2.01, "hole_barrier_eV": 0.685, "work_function_of_slab_underside_eV": 5.807, "vacuum_level_change_on_adding_sheet_eV": -0.947, "rigid_work_of_separation_J_per_m2": 0.557, "spacing_between_outer_planes_A": 3.113}, "largest_force_eV_per_A": 0.021, "structure_from_learned_potential": {"cell_A": [[0.0, 10.018, 0.0], [-8.676, -5.009, 0.0], [0.0, 0.0, 33.193]], "symbols": ["W", "N", "Si", "N", "N", "Si", "N", "W", "N", "Si", "N", "N", "Si", "N", "W", "N", "Si", "N", "N", "Si", "N", "W", "N", "Si", "N", "N", "Si", "N", "W", "N", "Si", "N", "N", "Si", "N", "W", "N", "Si", "N", "N", "Si", "N", "W", "N", "Si", "N", "N", "Si", "N", "W", "N", "Si", "N", "N", "Si", "N", "W", "N", "Si", "N", "N", "Si", "N", "W", "N", "Si", "N", "N", "Si", "N", "W", "N", "Si", "N", "N", "Si", "N", "W", "N", "Si", "N", "N", "Si", "N", "Pt", "Pt", "Pt", "Pt", "Pt", "Pt", "Pt", "Pt", "Pt", "Pt", "Pt", "Pt", "Pt", "Pt", "Pt", "Pt", "Pt", "Pt", "Pt", "Pt", "Pt", "Pt", "Pt", "Pt", "Pt", "Pt", "Pt", "Pt", "Pt", "Pt", "Pt", "Pt", "Pt", "Pt", "Pt", "Pt", "Pt", "Pt", "Pt", "Pt", "Pt", "Pt", "Pt", "Pt", "Pt", "Pt", "Pt", "Pt", "Pt", "Pt", "Pt", "Pt", "Pt", "Pt", "Pt", "Pt", "Pt", "Pt", "Pt", "Pt", "Pt", "Pt", "Pt", "Pt", "Pt"], "positions_A": [[-15.348, -1.741, 22.688], [-15.349, -0.071, 23.957], [-15.349, -0.074, 25.683], [-13.902, -0.908, 26.192], [-15.348, -0.071, 21.418], [-15.349, -0.073, 19.683], [-13.904, -0.91, 19.203], [-12.456, -1.741, 22.688], [-12.457, -0.072, 23.958], [-12.457, -0.074, 25.684], [-11.011, -0.908, 26.193], [-12.458, -0.072, 21.419], [-12.457, -0.075, 19.683], [-11.01, -0.908, 19.21], [-13.902, 0.763, 22.686], [-13.903, 2.432, 23.957], [-13.903, 2.43, 25.683], [-12.457, 1.596, 26.192], [-13.903, 2.432, 21.417], [-13.901, 2.431, 19.683], [-12.456, 1.594, 19.199], [-15.348, 3.267, 22.687], [-15.348, 4.936, 23.958], [-15.349, 4.934, 25.684], [-13.902, 4.1, 26.192], [-15.347, 4.936, 21.422], [-15.346, 4.936, 19.687], [-13.899, 4.101, 19.203], [-11.011, 0.762, 22.688], [-11.012, 2.432, 23.958], [-11.011, 2.43, 25.684], [-9.565, 1.596, 26.193], [-11.012, 2.431, 21.421], [-11.009, 2.43, 19.686], [-9.563, 1.596, 19.214], [-12.457, 3.267, 22.687], [-12.458, 4.936, 23.958], [-12.457, 4.935, 25.684], [-11.01, 4.101, 26.192], [-12.457, 4.936, 21.421], [-12.454, 4.935, 19.687], [-11.008, 4.1, 19.209], [-13.902, 5.772, 22.688], [-13.903, 7.442, 23.959], [-13.903, 7.439, 25.684], [-12.456, 6.605, 26.193], [-13.902, 7.443, 21.422], [-13.902, 7.44, 19.688], [-12.455, 6.604, 19.211], [-8.118, 0.762, 22.689], [-8.119, 2.433, 23.959], [-8.119, 2.431, 25.685], [-6.673, 1.596, 26.193], [-8.119, 2.432, 21.426], [-8.118, 2.431, 19.695], [-6.672, 1.597, 19.215], [-9.565, 3.267, 22.689], [-9.565, 4.937, 23.958], [-9.565, 4.935, 25.684], [-8.118, 4.101, 26.193], [-9.566, 4.937, 21.422], [-9.564, 4.936, 19.688], [-8.12, 4.1, 19.211], [-11.011, 5.771, 22.688], [-11.011, 7.441, 23.959], [-11.011, 7.439, 25.684], [-9.564, 6.605, 26.193], [-11.01, 7.441, 21.422], [-11.01, 7.44, 19.689], [-9.564, 6.608, 19.207], [-8.118, 5.772, 22.687], [-8.119, 7.441, 23.958], [-8.119, 7.439, 25.684], [-6.672, 6.605, 26.192], [-8.117, 7.441, 21.419], [-8.118, 7.443, 19.683], [-6.673, 6.607, 19.197], [-9.564, 8.276, 22.688], [-9.565, 9.945, 23.959], [-9.565, 9.944, 25.685], [-8.119, 9.109, 26.192], [-9.563, 9.944, 21.423], [-9.563, 9.945, 19.69], [-8.117, 9.113, 19.207], [0.0, -0.002, 16.151], [-0.658, 2.698, 16.152], [-2.665, 0.771, 16.151], [-4.664, -1.147, 16.157], [-6.668, -3.081, 16.164], [-1.32, 5.394, 16.147], [-3.324, 3.466, 16.154], [-5.333, 1.551, 16.152], [-7.334, -0.377, 16.152], [-1.991, 8.09, 16.147], [-3.988, 6.164, 16.161], [-5.999, 4.242, 16.155], [-7.999, 2.315, 16.145], [-7.563, 3.853, 13.843], [-8.231, -3.468, 13.843], [-1.557, -0.385, 13.843], [-3.559, 7.706, 13.843], [-5.561, 5.779, 13.843], [-0.222, 4.238, 13.843], [-2.224, 2.312, 13.843], [-4.227, 0.385, 13.843], [-6.229, -1.541, 13.843], [-0.89, 6.935, 13.843], [-2.892, 5.009, 13.843], [-4.894, 3.082, 13.843], [-6.896, 1.156, 13.843], [-6.451, 2.697, 11.579], [-7.118, 5.394, 11.579], [-0.445, 8.476, 11.579], [-2.447, 6.55, 11.579], [-4.449, 4.624, 11.579], [-7.786, -1.926, 11.579], [-1.112, 1.156, 11.579], [-3.114, -0.771, 11.579], [-5.116, -2.697, 11.579], [-8.453, 0.771, 11.579], [-1.78, 3.853, 11.579], [-3.782, 1.926, 11.579], [-5.784, 0.0, 11.579], [-5.339, 1.541, 9.31], [-6.006, 4.238, 9.31], [-8.008, 2.312, 9.31], [-1.335, 5.394, 9.31], [-3.337, 3.468, 9.31], [-6.674, -3.082, 9.31], [0.0, 0.0, 9.31], [-2.002, 8.091, 9.31], [-4.004, 6.165, 9.31], [-7.341, -0.385, 9.31], [-0.667, 2.697, 9.31], [-2.669, 0.771, 9.31], [-4.672, -1.156, 9.31], [-4.227, 0.385, 7.0], [-4.894, 3.082, 7.0], [-6.896, 1.156, 7.0], [-0.222, 4.238, 7.0], [-2.224, 2.312, 7.0], [-5.561, 5.779, 7.0], [-7.563, 3.853, 7.0], [-0.89, 6.935, 7.0], [-2.892, 5.009, 7.0], [-6.229, -1.541, 7.0], [-8.231, -3.468, 7.0], [-1.557, -0.385, 7.0], [-3.559, 7.706, 7.0]]}, "structure_after_dft": {"cell_A": [[0.0, 10.018, 0.0], [-8.676, -5.009, 0.0], [0.0, 0.0, 33.193]], "symbols": ["W", "N", "Si", "N", "N", "Si", "N", "W", "N", "Si", "N", "N", "Si", "N", "W", "N", "Si", "N", "N", "Si", "N", "W", "N", "Si", "N", "N", "Si", "N", "W", "N", "Si", "N", "N", "Si", "N", "W", "N", "Si", "N", "N", "Si", "N", "W", "N", "Si", "N", "N", "Si", "N", "W", "N", "Si", "N", "N", "Si", "N", "W", "N", "Si", "N", "N", "Si", "N", "W", "N", "Si", "N", "N", "Si", "N", "W", "N", "Si", "N", "N", "Si", "N", "W", "N", "Si", "N", "N", "Si", "N", "Pt", "Pt", "Pt", "Pt", "Pt", "Pt", "Pt", "Pt", "Pt", "Pt", "Pt", "Pt", "Pt", "Pt", "Pt", "Pt", "Pt", "Pt", "Pt", "Pt", "Pt", "Pt", "Pt", "Pt", "Pt", "Pt", "Pt", "Pt", "Pt", "Pt", "Pt", "Pt", "Pt", "Pt", "Pt", "Pt", "Pt", "Pt", "Pt", "Pt", "Pt", "Pt", "Pt", "Pt", "Pt", "Pt", "Pt", "Pt", "Pt", "Pt", "Pt", "Pt", "Pt", "Pt", "Pt", "Pt", "Pt", "Pt", "Pt", "Pt", "Pt", "Pt", "Pt", "Pt", "Pt"], "positions_A": [[-15.356, -1.749, 22.686], [-15.356, -0.08, 23.937], [-15.355, -0.08, 25.672], [-13.91, -0.915, 26.165], [-15.356, -0.078, 21.434], [-15.357, -0.08, 19.699], [-13.912, -0.915, 19.217], [-12.464, -1.75, 22.688], [-12.464, -0.08, 23.937], [-12.464, -0.08, 25.672], [-11.018, -0.915, 26.166], [-12.465, -0.08, 21.436], [-12.465, -0.083, 19.701], [-11.019, -0.917, 19.222], [-13.91, 0.755, 22.686], [-13.909, 2.424, 23.937], [-13.91, 2.424, 25.672], [-12.464, 1.59, 26.165], [-13.909, 2.423, 21.433], [-13.908, 2.424, 19.698], [-12.464, 1.586, 19.211], [-15.355, 3.259, 22.686], [-15.355, 4.929, 23.937], [-15.356, 4.928, 25.672], [-13.91, 4.094, 26.165], [-15.353, 4.928, 21.435], [-15.353, 4.929, 19.699], [-13.906, 4.093, 19.213], [-11.018, 0.754, 22.686], [-11.018, 2.424, 23.937], [-11.018, 2.424, 25.672], [-9.572, 1.589, 26.165], [-11.02, 2.422, 21.435], [-11.017, 2.422, 19.699], [-9.572, 1.588, 19.222], [-12.464, 3.258, 22.686], [-12.464, 4.928, 23.938], [-12.464, 4.928, 25.672], [-11.018, 4.094, 26.165], [-12.464, 4.928, 21.437], [-12.461, 4.928, 19.702], [-11.017, 4.092, 19.221], [-13.909, 5.764, 22.687], [-13.91, 7.433, 23.938], [-13.91, 7.433, 25.672], [-12.464, 6.598, 26.166], [-13.909, 7.434, 21.437], [-13.909, 7.432, 19.702], [-12.462, 6.597, 19.224], [-8.125, 0.754, 22.685], [-8.126, 2.424, 23.936], [-8.126, 2.424, 25.671], [-6.68, 1.589, 26.165], [-8.126, 2.425, 21.435], [-8.126, 2.424, 19.698], [-6.678, 1.59, 19.222], [-9.572, 3.258, 22.686], [-9.572, 4.928, 23.938], [-9.572, 4.928, 25.672], [-8.126, 4.094, 26.165], [-9.573, 4.929, 21.437], [-9.572, 4.93, 19.702], [-8.127, 4.096, 19.22], [-11.018, 5.763, 22.688], [-11.017, 7.433, 23.938], [-11.018, 7.433, 25.673], [-9.572, 6.598, 26.166], [-11.018, 7.433, 21.439], [-11.018, 7.433, 19.705], [-9.572, 6.6, 19.222], [-8.126, 5.764, 22.686], [-8.125, 7.433, 23.937], [-8.126, 7.433, 25.672], [-6.68, 6.598, 26.165], [-8.124, 7.433, 21.436], [-8.126, 7.435, 19.701], [-6.68, 6.601, 19.209], [-9.571, 8.268, 22.687], [-9.571, 9.938, 23.937], [-9.572, 9.938, 25.672], [-8.126, 9.103, 26.165], [-9.571, 9.936, 21.436], [-9.572, 9.937, 19.7], [-8.124, 9.104, 19.219], [0.0, -0.006, 16.104], [-0.668, 2.693, 16.102], [-2.67, 0.772, 16.099], [-4.676, -1.15, 16.112], [-6.675, -3.087, 16.117], [-1.332, 5.396, 16.103], [-3.331, 3.468, 16.101], [-5.34, 1.543, 16.101], [-7.346, -0.385, 16.106], [-2.001, 8.095, 16.105], [-3.998, 6.169, 16.114], [-6.001, 4.234, 16.109], [-8.008, 2.311, 16.102], [-7.563, 3.853, 13.81], [-8.231, -3.468, 13.81], [-1.557, -0.385, 13.81], [-3.559, 7.706, 13.81], [-5.561, 5.779, 13.81], [-0.222, 4.238, 13.81], [-2.224, 2.312, 13.81], [-4.227, 0.385, 13.81], [-6.229, -1.541, 13.81], [-0.89, 6.935, 13.81], [-2.892, 5.009, 13.81], [-4.894, 3.082, 13.81], [-6.896, 1.156, 13.81], [-6.451, 2.697, 11.568], [-7.118, 5.394, 11.568], [-0.445, 8.476, 11.568], [-2.447, 6.55, 11.568], [-4.449, 4.624, 11.568], [-7.786, -1.926, 11.568], [-1.112, 1.156, 11.568], [-3.114, -0.771, 11.568], [-5.116, -2.697, 11.568], [-8.453, 0.771, 11.568], [-1.78, 3.853, 11.568], [-3.782, 1.926, 11.568], [-5.784, 0.0, 11.568], [-5.339, 1.541, 9.326], [-6.006, 4.238, 9.326], [-8.008, 2.312, 9.326], [-1.335, 5.394, 9.326], [-3.337, 3.468, 9.326], [-6.674, -3.082, 9.326], [0.0, 0.0, 9.326], [-2.002, 8.091, 9.326], [-4.004, 6.165, 9.326], [-7.341, -0.385, 9.326], [-0.667, 2.697, 9.326], [-2.669, 0.771, 9.326], [-4.672, -1.156, 9.326], [-4.227, 0.385, 7.034], [-4.894, 3.082, 7.034], [-6.896, 1.156, 7.034], [-0.222, 4.238, 7.034], [-2.224, 2.312, 7.034], [-5.561, 5.779, 7.034], [-7.563, 3.853, 7.034], [-0.89, 6.935, 7.034], [-2.892, 5.009, 7.034], [-6.229, -1.541, 7.034], [-8.231, -3.468, 7.034], [-1.557, -0.385, 7.034], [-3.559, 7.706, 7.034]]}}], "run_times": ["starting structure from the learned potential PET-MAD, 2 runs (136 to 149 atoms): 42 to 74 s each on 16 vCPUs (AMD EPYC, Intel Xeon).", "r²SCAN+rVV10 relaxation in our DFT code, 2 runs (136 to 149 atoms): 301 to 497 s each on 60 vCPUs (AMD EPYC).", "r²SCAN+rVV10 single point in our DFT code, 2 runs (136 to 149 atoms): 252 to 283 s each on 60 vCPUs (AMD EPYC).", "r²SCAN+rVV10 single points on the whole and its two parts in our DFT code, 2 runs (136 to 149 atoms): 140 to 153 s each on 60 vCPUs (AMD EPYC)."]}